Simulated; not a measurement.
{"formula": "C12H18Cl2N2O2", "space_group": "P-1", "property": "Bader charges", "method": {"name": "r²SCAN+rVV10, with Bader's analysis of the density", "program": "our DFT code", "known_error": "In our tests on over 100 crystals, our DFT code's and VASP's mean charges of an element differed by 0.01 e in the median, and by about 0.3 e at most, in perchlorates, where our DFT code's match a calculation with all the electrons."}, "notes": ["Sites are numbered by element in the order of the structure's list, and are given only where an element's atoms differ by 0.05 e or more.", "A Bader charge is not an oxidation state: in a salt it's usually smaller, and in an alloy it also counts how the atoms share the space.", "Our own script averages the atoms' charges, and gives any maximum of the density on a bond between two like atoms of a non-metal or metalloid to those atoms.", "The remaining notes are on the crystal's structure and ground state.", "In a crystal of molecules, the gap in r²SCAN+rVV10 was typically 35 to 45% narrower than by G₀W₀ in our tests."], "structure": {"cell": {"a": 5.317, "b": 7.073, "c": 9.62, "alpha": 105.28, "beta": 101.75, "gamma": 97.45}, "sites": [["C", "2i", 0.0138, 0.3995, 0.4512], ["C", "2i", 0.1323, 0.6013, 0.8051], ["C", "2i", 0.3149, 0.6576, 0.9398], ["C", "2i", 0.3896, 0.1717, 0.1653], ["C", "2i", 0.4204, 0.7714, 0.7024], ["C", "2i", 0.4421, 0.2281, 0.0447], ["H", "2i", 0.0112, 0.7178, 0.4962], ["H", "2i", 0.0609, 0.4902, 0.2176], ["H", "2i", 0.1679, 0.1223, 0.6862], ["H", "2i", 0.1269, 0.8814, 0.3138], ["H", "2i", 0.2051, 0.4101, 0.4264], ["H", "2i", 0.2049, 0.0812, 0.1593], ["H", "2i", 0.2695, 0.6151, 0.0335], ["H", "2i", 0.2966, 0.1821, 0.9388], ["H", "2i", 0.4463, 0.812, 0.6042], ["O", "2i", 0.0202, 0.0542, 0.7121], ["N", "2i", 0.1873, 0.66, 0.6904], ["Cl", "2i", 0.462, 0.7299, 0.3341]], "relaxed_in": "r²SCAN+rVV10", "starting_structure": "a measured one from the Crystallography Open Database"}, "values": {"mean_charges_e": {"C": 0.2, "H": 0.24, "O": -1.25, "N": -1.33, "Cl": -0.78}, "charges_of_unlike_sites_e": {"C1": 0.33, "C2": 0.43, "C3": 0.02, "C4": 0.01, "C5": 0.46, "C6": -0.03, "H1": 0.1, "H2": 0.17, "H3": 0.6, "H4": 0.59, "H5": 0.09, "H6": 0.14, "H7": 0.11, "H8": 0.14, "H9": 0.18}, "mean_basin_volumes_Å3": {"C": 10.2, "H": 4.8, "O": 20.0, "N": 10.3, "Cl": 32.8}}, "ground_state": {"method": "r²SCAN+rVV10", "program": "our DFT code", "energy_above_hull_meV_per_atom": 183, "magnetic_order": "none"}, "notes_on_the_results": {"notes": ["The remaining notes are on the crystal's structure and ground state.", "Its volume ends 7% smaller than in the measured structure from which it began. The calculation leaves out thermal and zero-point expansion."]}, "run_times": {"this_property": ["Our DFT code, r²SCAN+rVV10 single point with Bader charges (36 atoms, 140 k-points): 21 s on 16 vCPUs (AMD EPYC)."]}}